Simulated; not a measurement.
{"formula": "SrSnS3", "space_group": "Pnma", "property": "point defect", "of": {"defect": "interstitial S"}, "method": {"name": "HSE06 supercell at one k-point, with the atoms held where r²SCAN left them after a search in PBEsol, and corrected for its size", "program": "VASP 6.6.1, with our DFT code for the band gap and the permittivities, and pydefect 0.10.1 for the correction"}, "notes": ["Charges from +2 to −2 were calculated, in a supercell of 80 atoms whose images lie 11.4 Å apart. There, at one mean-value k-point, away from Γ, VASP relaxed 15 defect structures with PBEsol, and then, with r²SCAN, the best at each charge that the defect held. A relaxation stops, often at its first step in the second functional, once it is predicted to gain under 4 meV more in the first or 8 meV in the second, and that gain is counted. One that runs out of steps may have up to 50 meV left. The size correction (after Kumagai and Oba) uses a static permittivity of 14 to 20 by axis.", "VASP then ran HSE06 on three of the defect's structures and on the perfect cell, with the atoms held. Those are the states that were stable in r²SCAN or might become so, and the hybrid hasn't tested any other charge. The valence-band top is the perfect cell's highest level, moved by r²SCAN's step from its k-point to the true top, and the gap of 1.6 eV is HSE06's by our DFT code. These values leave out spin–orbit coupling, which hardly changes the ground state's gap.", "Only its likeliest places were calculated, so a lower one may have been missed. Only the nearest neighbours are listed, so longer bonds may be left out.", "The remaining notes are on the crystal's structure and ground state.", "The gap in r²SCAN is typically 20 to 30% too narrow, by our tests."], "caution": "Some of these results are doubtful; see the notes after them.", "values": {"host_band_gap_eV": 1.61, "stable_charges": [2, 0], "transition_levels": [{"charges": "+2/0", "above_valence_band_eV": 0.62, "below_conduction_band_eV": 0.99}]}, "structure": {"cell": {"a": 8.336, "b": 3.888, "c": 14.179}, "sites": [["Sr", "4c", 0.0754, 0.25, 0.1769], ["Sn", "4c", 0.3278, 0.25, 0.9422], ["S", "4c", 0.2039, 0.25, 0.785], ["S", "4c", 0.3472, 0.25, 0.5047], ["S", "4c", 0.4737, 0.25, 0.1043]], "relaxed_in": "r²SCAN", "starting_structure": "a calculated one from the Materials Project"}, "ground_state": {"method": "r²SCAN", "program": "our DFT code", "energy_above_hull_meV_per_atom": 4, "magnetic_order": "none"}, "notes_on_the_results": {"notes": ["As the Fermi level rises through the gap, the defect's charge goes from +2 to 0. (+2/0) lies 0.62 eV above the valence-band top and 0.99 eV below the conduction-band bottom. It takes more than one electron at once (negative U), and there the charge +1 lies 0.28 eV higher. No negative state was found to be stable in the gap.", "Counting from the valence-band top, the study from r²SCAN's energies, in the same gap, has (+2/0) at 0.60 eV.", "At a charge of 0, it has 1 S at 2.04 Å. At a charge of +2, it has 2 S at 2.05 Å.", "At a charge of +1, HSE06 leaves a force of 0.7 eV/Å, net of any in the perfect cell, on an atom of a localised state that misses being stable by 0.28 eV, so that state might gain up to some tenths of an eV by relaxing."], "on_the_method": {"known_error": "This sort of defect wasn't checked systematically, but donors' levels deeper than 0.1 eV were 0.3 eV from measured ones on average, and anion vacancies' 0.5 eV."}}, "run_times": {"this_property": ["Our DFT code, r²SCAN single point (20 atoms, 24 k-points): 17 s on 4 vCPUs (AMD EPYC).", "Our DFT code, HSE06 single point with band energies (20 atoms, 32 k-points, bands at 4 k-points): 2.6 min on 32 vCPUs (AMD EPYC).", "Our DFT code, r²SCAN single point with band energies (20 atoms, 42 k-points, bands at 4 k-points): 23 s on 4 vCPUs (AMD EPYC).", "Our DFT code, r²SCAN DFPT Γ-point phonons, permittivity and Born charges with their ground state (20 atoms, 60 k-points, further k-points of its own for the field's response): 1.7 min on 16 vCPUs (AMD EPYC).", "pydefect, finite-size charge corrections, 14 runs: 2 to 4 s each on 4 vCPUs (AMD EPYC), summing to 35 s.", "Its runs, timed or not, include those on the perfect crystal, and the semilocal search for the defect's structures."]}}